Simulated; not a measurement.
{"fragment": "Co(iPr-amd)", "formula": "CoC8H17N2", "abbreviations": {"iPr-amd": "N,N'-diisopropylacetamidinate, C8H17N2"}, "face": "CoSi₂(111)", "about": "Part of a network of reactions for the thermal atomic layer deposition of CoSi2 on itself. The slab was cut from the crystal at rev-vdW-DF2's lattice (a = 5.349 Å), and is 10.7 Å thick, with its lowest 50% of atoms held and Si outermost. In rev-vdW-DF2 it had the lowest surface energy of 18 endings of 9 low-index faces that aren't polar, each in its smallest cell, at chemical potentials midway between those of the film's equilibria with its two neighbouring solids. In rev-vdW-DF2's tests of this slab with Cl, CO and an adatom, a finer k-mesh than the energies' moved an energy of adsorption by up to 0.02 eV (1.6%), a wider cell (where the site was the same) by 0.01 eV (1.2%), and more held layers by 0.09 eV (7.5%), where the percentages are of those energies' mean size.", "method": "Plane-wave PAW DFT. rev-vdW-DF2 made the structures and vibrations, from starts that learned potentials proposed, and r²SCAN+rVV10, optB88-vdW and RPBE are single points on those structures. optB88-vdW is close kin to rev-vdW-DF2, so their agreement shows little, and RPBE has no dispersion, so it binds large fragments too weakly. A star marks what is adsorbed. Each fragment is alone in its cell on a clean face, where a film that grows is crowded and rough. Energies are electronic, with no zero-point energy unless they say so. The slab is Co48Si96, with its lowest 72 atoms held, in a cell of 1.49 nm² by 30 Å, with a dipole correction. Its k-mesh is 2×2 shifted for structures and 3×3 shifted for energies, which are extrapolated from a Gaussian smearing of 0.2 eV. Each energy had a search for lower electronic states. rev-vdW-DF2's also tested for a magnet, and the other methods have spin only where it found one. Free molecules and solids were relaxed in rev-vdW-DF2 too, in cells and meshes of their own, and each method has one cutoff for them and the slab. Atoms count as bonded within 1.22 times the sum of their covalent radii plus 0.1 Å, and hollows of different stacking aren't told apart. Wavenumbers are with the slab held still, so by the reduced mass the stretch of a bond to one of its atoms is too low, by up to about half where that atom is much the lighter.", "search": "The learned potential PET-MAD relaxed 112 starts, which were made by docking it at random sites. It then tried 96 changes to the lowest. Another learned potential relaxed 144 more starts. DFT relaxed 4 of the proposed structures.", "known_errors": ["Against 9 binding energies of H, O and small molecules on Ru, Rh and Ir, derived from measurements, the mean absolute error was 0.33 eV (29% of the mean size) in rev-vdW-DF2, 0.49 (43%) in r²SCAN+rVV10, 0.33 (29%) in optB88-vdW and 0.29 (25%) in RPBE. In rev-vdW-DF2, all of them were too strong. RPBE's error is mostly that of NH₃ and two alkanes, which it binds too weakly or not at all. In rev-vdW-DF2, 7 differences between them of over 0.2 eV (0.61 on average) were 25% off, and 100% had the right sign. So rev-vdW-DF2 missed our pass mark (0.2 eV and 25%, with differences under 50% off and 85% right in sign). Trends between faces are barely tested. No measured case had a halogen, a precursor or a large ligand, or was on Mo or a compound.", "In all 26 whole reactions that were checked against tabulated enthalpies (of metal halides, carbonyls and RuO₄), all four methods put the way from the gaseous precursor to the film too far uphill, by a mean 1.6 to 1.9 eV a molecule (47% to 57% of the mean size). Their spread doesn't show this error, and how it's shared among the steps is unknown.", "A random 75 early fragments were searched again, about three times as hard and from another seed. In rev-vdW-DF2 that found a state over 0.1 eV lower (3% of a mean formation energy) in 6 of them, by at most 0.8 eV. The larger ones among them had had about 50 to 65 starts on PET-MAD, where later ones have 112."], "formation_energy_eV": {"reaction": "Co(solid) + 8 CH4(g) + 2 NH3(g) → Co(iPr-amd)* + 10.5 H2(g)", "rev-vdW-DF2": 4.68, "r²SCAN+rVV10": 5.67, "optB88-vdW": 4.48, "RPBE": 7.58, "range": "3.10 eV, 55% of their mean size (1.19 eV without RPBE)", "signs": "agree"}, "in_rev-vdW-DF2": {"bonded": "Co to 3 Co and 4 Si; N to 1 Si", "bonds_to_the_slab_Å": {"Co1–Si(s)": [2.27, 2.27, 2.28, 2.28], "Co1–Co(s)": [2.56, 2.57, 2.58], "N18–Si(s)": [1.83]}, "own_bonds_Å": {"C2–C6": 1.51, "Co1–N7": 1.94, "C6–N7": 1.33, "N7–C8": 1.49, "C8–C10": 1.53, "C8–C14": 1.53, "C6–N18": 1.36, "N18–C19": 1.49, "C19–C21": 1.53, "C19–C25": 1.53}, "bader_charge_e": -0.72, "bader_charges_e": {"Co1": -0.06, "C2": 0.02, "C6": 1.0, "N7": -1.08, "C8": 0.34, "C10": 0.01, "C14": 0.02, "N18": -1.39, "C19": 0.32, "C21": 0.01, "C25": 0.02}, "work_function_eV": {"clean": 5.15, "with_it": 4.02}, "d_band_centre_of_the_bonded_atoms_when_clean_eV": -1.25, "largest_move_of_a_slab_atom_Å": 0.56, "poses_and_their_eV_above_it_on_the_structures_mesh": [["Co to 3 Co and 4 Si; N to 1 Si", 0.0], ["Co to 3 Co and 4 Si; N to 1 Si", 0.05], ["Co to 3 Co and 4 Si; C to 1 Co; N to 1 Si (×2)", 0.81]], "structure_Å": "Co1 0.00 0.00 0.72; C2 -1.02 -1.36 4.66; H3 -1.66 -2.20 4.93; H4 -0.05 -1.50 5.17; H5 -1.49 -0.45 5.06; C6 -0.83 -1.25 3.17; N7 -0.17 -0.23 2.64; C8 0.37 0.81 3.56; H9 0.36 0.40 4.57; C10 1.83 1.16 3.27; H11 1.94 1.73 2.34; H12 2.21 1.79 4.10; H13 2.45 0.26 3.21; C14 -0.52 2.06 3.57; H15 -0.44 2.61 2.62; H16 -1.58 1.80 3.73; H17 -0.20 2.74 4.37; N18 -1.36 -2.21 2.35; C19 -2.04 -3.44 2.83; H20 -2.24 -3.96 1.89; C21 -3.42 -3.19 3.45; H22 -3.97 -4.15 3.48; H23 -3.41 -2.79 4.47; H24 -4.00 -2.50 2.81; C25 -1.13 -4.39 3.62; H26 -0.18 -4.53 3.07; H27 -1.62 -5.37 3.70; H28 -0.89 -4.05 4.63; Si(s) -0.03 -0.05 -1.56; Co(s) -2.19 -0.11 -0.63; Co(s) 0.98 -1.96 -0.62; Co(s) 1.07 1.85 -0.69; Si(s) 2.18 -0.05 0.11; Si(s) -1.16 -1.96 0.55; Si(s) -1.13 1.87 0.11"}, "run_times": ["a search for a fragment's poses with the learned potential PET-MAD (172 atoms): 1,620 s on 16 vCPUs (AMD EPYC).", "relaxations with a learned potential, and not DFT (172 atoms): 46 s on one shared H100.", "rev-vdW-DF2 relaxation of a slab, 5 runs (144 to 172 atoms): 66 to 825 s each on 16 vCPUs (AMD EPYC, Intel Xeon).", "rev-vdW-DF2 single point on a slab, with a search for lower electronic states, 3 runs (144 to 172 atoms): 41 to 785 s each on 16 vCPUs (AMD EPYC).", "r²SCAN+rVV10 single point on a slab, with a search for lower electronic states, 2 runs (144 to 172 atoms): 256 to 299 s each on 16 vCPUs (AMD EPYC).", "optB88-vdW single point on a slab, with a search for lower electronic states, 2 runs (144 to 172 atoms): 76 to 313 s each on 16 vCPUs (AMD EPYC, Intel Xeon).", "RPBE single point on a slab, with a search for lower electronic states, 2 runs (144 to 172 atoms): 65 to 91 s each on 16 vCPUs (AMD EPYC).", "rev-vdW-DF2 force constants of an adsorbate by finite differences in the DFT code, 5 runs (172 atoms): 887 to 3,115 s each on 16 vCPUs (AMD EPYC, Intel Xeon)."]}